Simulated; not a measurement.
{"formula": "SrAg5Al7", "space_group": "Imm2", "property": "Bader charges", "method": {"name": "r²SCAN, with Bader's analysis of the density", "program": "our DFT code", "known_error": "In our tests on over 100 crystals, our DFT code's and VASP's mean charges of an element differed by 0.01 e in the median, and by about 0.3 e at most, in perchlorates, where our DFT code's match a calculation with all the electrons."}, "notes": ["Sites are numbered by element in the order of the structure's list, and are given only where an element's atoms differ by 0.05 e or more.", "A Bader charge is not an oxidation state: in a salt it's usually smaller, and in an alloy it also counts how the atoms share the space.", "Our own script averages the atoms' charges, and gives any maximum of the density on a bond between two like atoms of a non-metal or metalloid to those atoms.", "Electrons between the atoms, as in an electride, count as an atom's unless the density has a maximum there."], "values": {"mean_charges_e": {"Sr": 1.3, "Ag": -1.05, "Al": 0.56}, "charges_of_unlike_sites_e": {"Ag1": -0.63, "Ag2": -1.15, "Al1": 0.34, "Al2": 0.35, "Al3": 0.84, "Al4": 0.77, "Al5": 0.44}, "mean_basin_volumes_Å3": {"Sr": 18.4, "Ag": 22.2, "Al": 15.1}}, "structure": {"cell": {"a": 5.511, "b": 9.302, "c": 9.183}, "sites": [["Sr", "2a", 0, 0, 0], ["Ag", "2b", 0, 0.5, 0.2895], ["Ag", "8e", 0.2485, 0.2575, 0.7479], ["Al", "2a", 0, 0, 0.3572], ["Al", "2a", 0, 0, 0.6448], ["Al", "2b", 0, 0.5, 0.7354], ["Al", "4d", 0, 0.2742, 0.4965], ["Al", "4d", 0, 0.3564, 0.0083]], "relaxed_in": "r²SCAN", "starting_structure": "a calculated one from the Alexandria database"}, "ground_state": {"method": "r²SCAN", "program": "our DFT code", "energy_above_hull_meV_per_atom": 11, "magnetic_order": "none"}, "run_times": {"this_property": ["Our DFT code, r²SCAN single point with Bader charges (13 atoms, 384 k-points): 15 s on 16 vCPUs (AMD EPYC)."]}}